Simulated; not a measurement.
{"formula": "TaNb4C5", "space_group": "Immm", "property": "electric field gradients and quadrupole couplings", "method": {"name": "r²SCAN", "program": "dft", "known_error": "In our tests on 74 crystals, 83 quadrupole couplings of various elements lay typically 10% from the measured ones, and within 25% four times in five, though small ones can be far off."}, "notes": ["The gradients are for atoms at rest. Vzz is the tensor's principal value of largest size. A coupling is the size of eQVzz/h, for the isotope's tabulated quadrupole moment Q (Stone, IAEA, INDC(NDS)-0833, 2021). A site's number counts its element's sites in the structure's order.", "Spin–orbit coupling is left out, which can move the gradients at and beside Ta. In our tests it moved some heavy elements' by next to nothing, and Bi's in Bi₂Se₃ by over half."], "caution": "Some of these results are doubtful; see the notes after them.", "values": {"sites": {"Ta": {"Vzz_1e21_V_per_m2": 2.46, "asymmetry": 0.05, "isotope": "181Ta", "quadrupole_coupling_size_MHz": 188, "highest_NQR_line_MHz": 40.4}, "Nb1": {"Vzz_1e21_V_per_m2": -0.23, "asymmetry": 0.62, "Vzz_axis": "along b (towards a neighbouring C)", "isotope": "93Nb", "quadrupole_coupling_size_MHz": 1.81, "highest_NQR_line_MHz": 0.291}, "Nb2": {"Vzz_1e21_V_per_m2": -0.07, "asymmetry": 0.91, "Vzz_axis": "along b (towards a neighbouring C)", "isotope": "93Nb", "quadrupole_coupling_size_MHz": 0.568, "highest_NQR_line_MHz": 0.088}, "C1": {"Vzz_1e21_V_per_m2": -0.1, "asymmetry": 0.2}, "C2": {"Vzz_1e21_V_per_m2": -0.04, "asymmetry": 0.97}, "C3": {"Vzz_1e21_V_per_m2": 0.05, "asymmetry": 0.83}}}, "structure": {"cell": {"a": 3.164, "b": 4.479, "c": 15.839}, "sites": [["Ta", "2a", 0, 0, 0], ["Nb", "4i", 0, 0, 0.1999], ["Nb", "4i", 0, 0, 0.3994], ["C", "2d", 0.5, 0, 0.5], ["C", "4j", 0.5, 0, 0.0987], ["C", "4j", 0.5, 0, 0.2998]], "relaxed_in": "r²SCAN", "starting_structure": "a calculated one from the Alexandria database"}, "ground_state": {"method": "r²SCAN", "program": "dft", "energy_above_hull_meV_per_atom": 10, "magnetic_order": "none"}, "notes_on_the_results": {"notes": ["At Nb1, a coarser mesh of k-points changes the gradient by 8%.", "At Nb2, a coarser mesh of k-points changes the gradient by 19%.", "By Löwdin's projections, Nb1's d orbitals hold 3.92 electrons, and dxy + dx²−y² − (dxz + dyz)/2 − dz² is 0.00, with z along the axis of Vzz; Nb2's d orbitals hold 3.92 electrons, and dxy + dx²−y² − (dxz + dyz)/2 − dz² is 0.00, with z along the axis of Vzz. These counts move charge from anions to cations, so they compare only between sites with like neighbours, and to about 0.03 electron. A positive imbalance makes Vzz more positive, but uneven p orbitals, which aren't counted, often outweigh it.", "At Ta, C1, C2 and C3, a coarser mesh of k-points may change the gradient by up to a quarter, or by 0.04 × 10²¹ V/m² where it is small.", "Where the asymmetry is near 1, Vzz's sign and axis say little."]}, "run_times": {"this_property": ["r²SCAN single point with electric field gradients, 2 runs (10 atoms): 10 s (1,620 k-points) and 16 s (3,840 k-points) on 16 vCPUs (AMD EPYC).", "r²SCAN single point (10 atoms, 972 k-points): 20 s on 4 vCPUs (AMD EPYC).", "Together these used 8.3 vCPU-minutes."]}}